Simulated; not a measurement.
{"title": "Dissociative adsorption, on bare Ir(111): WCl₅ dissociates at its bond to Cl", "sort": "dissociative adsorption", "process": "Steps of this sort occur in chemical vapour and atomic layer deposition. These molecules and this surface are one of many combinations that were calculated for comparison, and need not be a working process.", "equation": "WCl₅ → WCl₄* + Cl*", "notation": "A star marks what is bound to the surface.", "surface": "bare Ir(111)", "molecules": ["WCl₅, tungsten pentachloride"], "series": [{"series": "on several surfaces: WCl₅ dissociates at its bond to Cl", "what_changes": "the surface", "here": "bare Ir(111)"}, {"series": "on bare Ir(111): MCl₅ dissociates at its bond to Cl", "what_changes": "the central atom M", "here": "W"}, {"series": "on bare Ir(111): WCl₅ loses one Cl after another, the first as it arrives from the gas", "what_changes": "the number of ligands already lost", "here": 0}], "method": {"slab": "The slab was cut from the bulk crystal, with 4 atomic layers. The lowest 2 are held at the bulk's places. The cell has r²SCAN+rVV10's own lattice constants. For this record DFT relaxed all but the 32 held atoms of the slab's 64 (Ir₆₄), in a periodic cell of 10.84 by 10.84 Å at 120° (1.02 nm²) that is 25 Å high.", "dft": "Plane-wave PAW DFT in our DFT code, with a cutoff of 570 eV (around which the plane waves fade out), a 3×3 mesh of k-points shifted from Γ by 0.5 and 0.5 of a step, Gaussian smearing of 0.2 eV and a dipole correction. Each gas is one molecule in a box, at the same cutoff. Structures were converged on r²SCAN+rVV10's own forces, to 0.03 eV/Å unless a doubt says otherwise, by our optimiser, in which a learned potential only chooses the next point. Each energy is then a single point with a search for lower electronic states, magnetic ones included. The values in rev-vdW-DF2 and RPBE are such single points on r²SCAN+rVV10's structures, and not those methods' own minima or saddles. RPBE has no dispersion term, so can put a state that dispersion binds, as it does a large adsorbed molecule, far too high.", "search": "Paths were searched with the potential PET-MAD (PET-MAD-S 1.6, learned from r²SCAN without spin), with D3(BJ) added. From 6 choices of reacting atoms it relaxed 224 poses with the bonds half made, tried to climb from 32 of them to saddles, and drove the bonds from 20 other starts, and found 35 paths, repeats included. The choices were of these sorts: over one Ir atom; with the molecule's W brought to an Ir atom bonded to nine Ir, and its Cl to an Ir atom bonded to nine Ir; with only the ligand brought to an Ir atom bonded to nine Ir. A second learned potential made 175 further searches for saddles and relaxed 200 poses of the adsorbed gas. 9 of the lowest paths were then tried in DFT. The record gives one that runs downhill from the gas if there is one, and otherwise the lowest, preferring those without side reactions. Each saddle has a negative curvature in DFT, and was followed down on both sides. A lower path, or another reaction altogether, may exist. Any barrier between the gas and the path's start wasn't searched for in DFT.", "zero_point_terms": "They are harmonic, from the vibrations of 8 atoms at and around the reacting bonds, with all the others held. Each is for r²SCAN+rVV10's own states, and needn't suit a method whose value is between others."}, "known_errors": ["This sort of step missed our check against measurements. Against 10 barriers from the gas to the dissociation of H₂, CH₄ and NH₃ on elemental metals, derived from experiments, r²SCAN+rVV10 was off by 0.34 eV on average (55% of their mean size), and too low in 9. Of 24 differences over 0.3 eV between those cases, r²SCAN+rVV10 had the right sign in 24, and was off by 0.26 eV (35%) on average. Most of the references are for a rigid face, where ours relaxes. That of H₂ on Ru is on the way in from the gas, where ours is a later saddle. No precursor was checked.", "In 97 random steps of this kind, searched with one potential, a second search with twice the tries found a path more than 0.1 eV lower, or one with no barrier, in 16, where barriers averaged 0.9 eV. Three slower ones hadn't ended, and neither search can find a mechanism that wasn't among its routes.", "On our structures, mostly of non-metals, VASP's single points repeated 133 of r²SCAN+rVV10's barriers to 0.008 eV on average (1% of their mean size), and 159 reaction energies to 0.012 eV (1%). A finer k-mesh moved such values by under 0.01 eV on average (under 1%), and by 0.17 eV at most.", "Energies are electronic ones, extrapolated to no smearing, with no zero-point, thermal or entropy terms and no spin–orbit coupling. They hold for this slab and coverage, and the slab's size wasn't varied for this case."], "reacting_bonds": {"site_and_mechanism": "with the molecule's W brought to an Ir atom bonded to nine Ir, and its Cl to an Ir atom bonded to nine Ir", "bonds_to_break": ["W65–Cl66"], "pairs_that_the_search_drew_together": ["W65–Ir52", "Cl66–Ir51"]}, "outcome": "One saddle was found on the path.", "values": [{"quantity": "barrier", "definition": "The energy of the saddle less that of the path's start.", "eV": {"r²SCAN+rVV10": 0.19, "rev-vdW-DF2": 0.26, "RPBE": 0.24}, "agreement": "The slab's 2 methods with dispersion span 0.07 eV, or 37% of r²SCAN+rVV10's value.", "zero_point_term_to_add_eV": {"r²SCAN+rVV10": -0.01}}, {"quantity": "saddle's energy from the gas", "definition": "The energy of the saddle less that of the reactants apart. It's negative where the saddle lies below the gas's level.", "eV": {"r²SCAN+rVV10": -3.57, "rev-vdW-DF2": -2.96, "RPBE": -0.7}, "agreement": "The slab's 2 methods with dispersion agree on the sign, and span 0.61 eV, or 17% of r²SCAN+rVV10's value. RPBE, without dispersion, has the same sign as r²SCAN+rVV10.", "zero_point_term_to_add_eV": {"r²SCAN+rVV10": 0.02}}, {"quantity": "reverse barrier", "definition": "The energy of the saddle less that of the path's end.", "eV": {"r²SCAN+rVV10": 0.4, "rev-vdW-DF2": 0.35, "RPBE": 0.33}, "agreement": "The slab's 2 methods with dispersion span 0.05 eV, or 13% of r²SCAN+rVV10's value.", "zero_point_term_to_add_eV": {"r²SCAN+rVV10": 0.0}}, {"quantity": "adsorption energy", "definition": "The energy of the path's start less that of the reactants apart. It's negative where the gas binds, before it reacts. Only places near the reacting sites were searched.", "eV": {"r²SCAN+rVV10": -3.77, "rev-vdW-DF2": -3.22, "RPBE": -0.94}, "agreement": "The slab's 2 methods with dispersion agree on the sign, and span 0.55 eV, or 15% of r²SCAN+rVV10's value. RPBE, without dispersion, has the same sign as r²SCAN+rVV10.", "zero_point_term_to_add_eV": {"r²SCAN+rVV10": 0.04}}, {"quantity": "reaction energy", "definition": "The energy of the path's end less that of the reactants apart. It's negative where the step releases energy. The product is the minimum in which this path ends, and may not be the lowest.", "eV": {"r²SCAN+rVV10": -3.97, "rev-vdW-DF2": -3.31, "RPBE": -1.03}, "agreement": "The slab's 2 methods with dispersion agree on the sign, and span 0.66 eV, or 17% of r²SCAN+rVV10's value. RPBE, without dispersion, has the same sign as r²SCAN+rVV10.", "zero_point_term_to_add_eV": {"r²SCAN+rVV10": 0.02}}], "rate_constants": {"about": "log₁₀ of rates in s⁻¹ over one saddle at one site, by harmonic transition-state theory. Each takes its method's energies, and r²SCAN+rVV10's quantum vibrations of the atoms that the zero-point terms cover, with those under 50 cm⁻¹ raised to that. The spread is that of the methods with dispersion. It isn't the whole error, since tunnelling, other paths, anharmonic motion and the other atoms' entropy are left out. None is given where a barrier is too low for the theory, or from a molecule that the method binds by under 3kT. They haven't been checked against measurements, and aren't rates of growth or etching.", "tables": [{"of": "From the path's start over the saddle. The molecule can desorb instead, so this doesn't rank gases by how readily they react.", "rates": [{"celsius": 100, "log10_per_second": {"r²SCAN+rVV10": 10.3, "rev-vdW-DF2": 9.4, "RPBE": 9.7}, "spread_in_decades": 0.9}, {"celsius": 200, "log10_per_second": {"r²SCAN+rVV10": 10.8, "rev-vdW-DF2": 10.1, "RPBE": 10.3}, "spread_in_decades": 0.7}, {"celsius": 300, "log10_per_second": {"r²SCAN+rVV10": 11.2, "rev-vdW-DF2": 10.6, "RPBE": 10.8}, "spread_in_decades": 0.6}, {"celsius": 400, "log10_per_second": {"r²SCAN+rVV10": 11.4, "rev-vdW-DF2": 10.9, "RPBE": 11.1}, "spread_in_decades": 0.5}]}, {"of": "Backwards from the path's end over the saddle.", "rates": [{"celsius": 100, "log10_per_second": {"r²SCAN+rVV10": 6.8, "rev-vdW-DF2": 7.4, "RPBE": 7.8}, "spread_in_decades": 0.6}, {"celsius": 200, "log10_per_second": {"r²SCAN+rVV10": 7.9, "rev-vdW-DF2": 8.4, "RPBE": 8.7}, "spread_in_decades": 0.5}, {"celsius": 300, "log10_per_second": {"r²SCAN+rVV10": 8.7, "rev-vdW-DF2": 9.1, "RPBE": 9.3}, "spread_in_decades": 0.4}, {"celsius": 400, "log10_per_second": {"r²SCAN+rVV10": 9.2, "rev-vdW-DF2": 9.5, "RPBE": 9.7}, "spread_in_decades": 0.3}]}]}, "notes": ["A separate search over sites and conformers found no product of this equation alone that lies more than 0.05 eV below this path's.", "In the potential, 1 of the 35 paths that were found reached the product with no saddle."], "states": {"about": "All of these are r²SCAN+rVV10's, unless a key names another method. An atom's number is its place in the cell, and a bonded neighbour is any atom within about 1.3 times the sum of the covalent radii, which at a saddle can be a mere contact. Energies count from the surface before the step, with any arriving gas far away. An imaginary wavenumber is from DFT's curvature along a direction that the optimiser's model gave, so its size is a lower limit. Atoms' moments are Hirshfeld's. Where a molecule has no bound empty level, its LUMO is a state of its box. A d band's centre is taken from 10 eV below the Fermi level to 5 eV above. The dipole is the whole cell's, and is positive where its positive end is on top.", "in_order": [{"state": "the surface before the step", "is": "a minimum", "bonded_neighbours_Å": {"Ir51": "9 Ir at 2.68 to 2.71", "Ir52": "9 Ir at 2.68 to 2.71"}, "bader_charges_e": {"Ir51": -0.07, "Ir52": -0.07}, "work_function_eV": 5.63, "d_band_centres_from_the_fermi_level_eV": {"Ir51": -2.39, "Ir52": -2.39}, "dipole_e_Å": 0.01}, {"state": "the arriving gas", "is": "a molecule of WCl₅", "lengths_Å": {"W65–Cl66": 2.31}, "bonded_neighbours_Å": {"W65": "Cl70 2.23, Cl69 2.23, Cl67 2.24, Cl68 2.31, Cl66 2.31", "Cl66": "W65 2.31"}, "bader_charges_e": {"W65": 2.25, "Cl66": -0.49}, "moments_muB": {"molecule": 1.0, "W65": 0.74}, "homo_lumo_gap_eV": {"r²SCAN+rVV10": 0.53}}, {"state": "the path's start", "is": "a minimum", "energy_eV": -3.77, "lengths_Å": {"W65–Cl66": 2.55, "W65–Ir52": 2.49, "Cl66–Ir51": 2.4}, "bonded_neighbours_Å": {"Ir51": "Cl66 2.40, 9 Ir at 2.69 to 2.77", "Ir52": "W65 2.49, 9 Ir at 2.68 to 2.80", "W65": "Cl67 2.32, Cl69 2.40, Cl68 2.40, Cl66 2.55, Cl70 2.55, Ir52 2.49, Ir53 2.79, Ir56 2.79", "Cl66": "Ir51 2.40, W65 2.55"}, "bader_charges_e": {"Ir51": 0.1, "Ir52": -0.2, "W65": 1.84, "Cl66": -0.44, "sum over the atoms from the gas": -0.39}, "moments_muB": {"cell": 0.72, "Ir51": 0.0, "Ir52": -0.07, "W65": 0.64, "Cl66": 0.02}, "work_function_eV": 5.77, "dipole_e_Å": -0.08, "other_bonds_since_the_reactants": "Ir49–Cl70, Ir53–W65, Ir53–Cl68, Ir56–W65 and Ir56–Cl69 formed"}, {"state": "the saddle", "is": "a saddle", "energy_eV": -3.57, "lengths_Å": {"W65–Cl66": 3.01, "W65–Ir52": 2.44, "Cl66–Ir51": 2.46}, "imaginary_wavenumber_per_cm": 76, "bonded_neighbours_Å": {"Ir51": "Cl66 2.46, 9 Ir at 2.67 to 2.77", "Ir52": "W65 2.44, 9 Ir at 2.67 to 2.79", "W65": "Cl67 2.31, Cl68 2.37, Cl69 2.38, Cl70 2.50, Ir52 2.44, Ir53 2.77, Ir56 2.91", "Cl66": "Ir51 2.46, Ir63 2.56"}, "bader_charges_e": {"Ir51": 0.07, "Ir52": -0.23, "W65": 1.81, "Cl66": -0.41, "sum over the atoms from the gas": -0.42}, "moments_muB": {"cell": 0.77, "Ir51": 0.0, "Ir52": -0.05, "W65": 0.74, "Cl66": 0.0}, "work_function_eV": 5.63, "dipole_e_Å": 0.0, "other_bonds_since_the_reactants": "Ir49–Cl70, Ir53–W65, Ir53–Cl68, Ir56–W65, Ir56–Cl69 and Ir63–Cl66 formed"}, {"state": "the path's end", "is": "a minimum", "energy_eV": -3.97, "lengths_Å": {"W65–Cl66": 4.11, "W65–Ir52": 2.34, "Cl66–Ir51": 2.51}, "bonded_neighbours_Å": {"Ir51": "Cl66 2.51, 9 Ir at 2.63 to 2.78", "Ir52": "W65 2.34, 9 Ir at 2.68 to 2.82", "W65": "Cl67 2.28, Cl68 2.40, Cl69 2.40, Cl70 2.42, Ir52 2.34, Ir53 2.77, Ir56 3.21, Ir49 3.25", "Cl66": "Ir62 2.43, Ir51 2.51, Ir63 2.55"}, "bader_charges_e": {"Ir51": 0.06, "Ir52": -0.3, "W65": 1.8, "Cl66": -0.36, "sum over the atoms from the gas": -0.46}, "moments_muB": {"cell": 0.75, "Ir51": 0.0, "Ir52": -0.05, "W65": 0.66, "Cl66": 0.0}, "work_function_eV": 5.36, "dipole_e_Å": 0.16, "other_bonds_since_the_reactants": "Ir49–W65, Ir49–Cl70, Ir53–W65, Ir53–Cl68, Ir56–W65, Ir56–Cl69, Ir62–Cl66 and Ir63–Cl66 formed"}]}, "structures": {"about": "Positions in Å of the reacting groups and the atoms that hold them, with the vacuum along +z. The slab is periodic in its plane, so two bonded atoms may be printed a cell apart. The minima and saddles are r²SCAN+rVV10's.", "the path's start": "Ir49 -0.04 6.26 12.64; Ir51 2.69 1.53 12.64; Ir52 1.32 3.89 12.58; Ir53 2.73 6.30 12.72; Ir56 4.11 3.91 12.72; Ir62 1.35 -0.80 12.55; Ir63 -0.03 1.57 12.54; W65 2.32 4.47 14.78; Cl66 2.23 1.93 14.96; Cl67 1.94 4.25 17.06; Cl68 3.04 6.75 15.06; Cl69 4.65 3.94 15.06; Cl70 0.08 5.67 14.96", "the saddle": "Ir49 -0.04 6.28 12.63; Ir51 2.70 1.53 12.59; Ir52 1.32 3.93 12.57; Ir53 2.73 6.31 12.72; Ir56 4.11 3.90 12.72; Ir62 1.36 -0.83 12.54; Ir63 0.00 1.59 12.61; W65 2.16 4.55 14.78; Cl66 1.46 1.62 14.71; Cl67 1.68 4.08 16.99; Cl68 3.12 6.69 15.08; Cl69 4.32 3.61 15.10; Cl70 0.03 5.85 14.99", "the path's end": "Ir49 -0.04 6.29 12.65; Ir51 2.73 1.55 12.57; Ir52 1.31 3.89 12.68; Ir53 2.73 6.33 12.69; Ir56 4.12 3.91 12.67; Ir62 1.36 -0.83 12.59; Ir63 -0.04 1.58 12.58; W65 1.86 4.75 14.79; Cl66 1.38 0.68 14.49; Cl67 1.04 3.46 16.49; Cl68 3.08 6.79 15.07; Cl69 4.00 3.70 15.10; Cl70 -0.10 6.13 15.09"}, "run_times": ["search for the step's paths with the learned potential PET-MAD and D3(BJ) (70 atoms): 2,569 s on 16 vCPUs (AMD EPYC).", "first guesses at the step's saddles with the learned potential PET-MAD and D3(BJ) (70 atoms): 327 s on 16 vCPUs (AMD EPYC).", "searches for saddles and their ends with a learned potential, and not DFT, 3 runs (70 atoms): 21 to 324 s each on one shared H100.", "turning groups about their bonds, with no energies: 2 s on 4 vCPUs (AMD EPYC).", "relaxations with a learned potential, and not DFT, 2 runs (70 atoms): 27 to 49 s each on one shared H100.", "checks of the proposed structures with the learned potential PET-MAD and D3(BJ), 2 runs (70 atoms): 16 to 116 s each on 8 vCPUs (AMD EPYC, Intel Xeon).", "r²SCAN+rVV10 relaxation in our DFT code, with the learned potential PET-MAD choosing the steps (64 atoms): 95 s on 16 vCPUs (AMD EPYC).", "r²SCAN+rVV10 single point in our DFT code, with a search for lower electronic states (64 atoms): 545 s on 16 vCPUs (AMD EPYC).", "r²SCAN+rVV10 relaxation of a molecule in our DFT code, with the learned potential PET-MAD choosing the steps (6 atoms): 1,051 s on 8 vCPUs (Intel Xeon).", "r²SCAN+rVV10 single point of a molecule in our DFT code, with a search for lower electronic states (6 atoms): 165 s on 8 vCPUs (Intel Xeon).", "r²SCAN+rVV10 search for saddles and their ends in our DFT code, with the learned potential PET-MAD choosing the steps (70 atoms): 10,569 s on 32 vCPUs (Intel Xeon).", "r²SCAN+rVV10 single point in our DFT code, with a search for lower electronic states, 11 runs (70 atoms): 307 to 1,637 s each on 32 vCPUs (AMD EPYC, AMD EPYC 9755, Intel Xeon).", "r²SCAN+rVV10 relaxation in our DFT code, with the learned potential PET-MAD choosing the steps, 8 runs (70 atoms): 380 to 2,432 s each on 32 vCPUs (AMD EPYC, AMD EPYC 9755, Intel Xeon).", "search for the lowest product with the learned potential PET-MAD and D3(BJ) (70 atoms): 429 s on 16 vCPUs (AMD EPYC).", "rev-vdW-DF2 single point of a molecule in our DFT code, with a search for lower electronic states (6 atoms): 40 s on 8 vCPUs (AMD EPYC).", "RPBE single point of a molecule in our DFT code, with a search for lower electronic states (6 atoms): 82 s on 8 vCPUs (Intel Xeon).", "rev-vdW-DF2 single point in our DFT code, with a search for lower electronic states (64 atoms): 251 s on 16 vCPUs (AMD EPYC).", "RPBE single point in our DFT code, with a search for lower electronic states (64 atoms): 260 s on 16 vCPUs (AMD EPYC).", "rev-vdW-DF2 single points on 3 structures in our DFT code, with a search for lower electronic states (70 atoms): 2,047 s on 32 vCPUs (AMD EPYC 9755).", "RPBE single points on 3 structures in our DFT code, with a search for lower electronic states (70 atoms): 1,135 s on 32 vCPUs (Intel Xeon).", "r²SCAN+rVV10 force constants by finite differences in our DFT code, 3 runs (70 atoms): 2,638 to 7,356 s each on 32 vCPUs (Intel Xeon).", "r²SCAN+rVV10 force constants by finite differences in our DFT code (6 atoms): 312 s on 8 vCPUs (AMD EPYC).", "r²SCAN+rVV10 force constants by finite differences in our DFT code (64 atoms): 601 s on 16 vCPUs (AMD EPYC)."]}